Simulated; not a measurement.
{"material": "amorphous Si₅₉N₄₁ at 2.619 g/cm³", "family": "covalent amorphous films", "design": {"base": "Si", "second": "N", "second_percent": 41, "third": null, "third_percent": 0, "fourth": null, "fourth_percent": 0, "packing": 95}, "nominal_atomic_percent": {"N": 41.0, "Si": 59.0}, "method": "One cell of this glass, which learned potentials quenched from the melt and DFT then relaxed. One cell's values scatter about the glass's. Springs hindered gas molecules from forming while it was hot, and where there is Si they also hinder any O from bonding to C or H. The density is an input. So fast a quench leaves far more dangling bonds than a real film has, and the composition may really crystallise or unmix. VASP then calculated the cells in r²SCAN+rVV10 at one k-point, without spin. A cell counts as relaxed if no force is over 0.15 eV/Å. A learned potential proposes how the ions follow a strain or a field, and directions in which it slides are pinned. That can leave one cell's modulus a fifth too high. The moduli are Voigt's averages, an upper bound. Neighbours are counted within 0.4 Å of the sum of their covalent radii but not across four-membered rings, and their means are over the atoms other than hydrogen. The mean bond length averages each kind of bond's median, and leaves out bonds to hydrogen. The formation energy is from the elements' crystals and molecules, whose runs had their own cutoff and k-meshes, with no correction. The electrons' responses are plain r²SCAN's. The spectrum is of independent electrons on a finer mesh, with the empty bands raised by HSE06's shift. The index is at 633 nm, from ε∞ in a finite field, with that spectrum's dispersion. A defect's absorption can pull a cell's index below √ε∞.", "check_against_measurements": {"summary": "Against measurements on deposited films, at their measured densities, this method's mean error, and its root-mean-square error in a change, were: Young's modulus 15% high and 31% (9 cases, and 4 with no value); index 31% high and 76% (10 cases, and 7 with no value); dielectric constant κ 4% low and 23% (13 cases, and 1 with no value). Over amorphous materials of all sorts, they were 1% high and 2% for 50 bond lengths, and 1% high and 13% for 53 coordination numbers. The index did no better than predicting no change. No formation energy or thermal conductivity was compared.", "properties": {"Young's modulus": {"bar": "missed, with an error in a change of 31%, against a bar of 22% and 143% for predicting no change", "least_change_taken_as_resolved": "37%"}, "dielectric constant κ": {"bar": "missed, with an error in a change of 23%, against a bar of 15% and 40% for predicting no change", "least_change_taken_as_resolved": "27%"}, "mean bond length": {"bar": "missed, with an error in a change of 2.7% among films, against a bar of 2% and 22% for predicting no change", "least_change_taken_as_resolved": "4%"}, "mean coordination number": {"bar": "missed, with an error in a change of 13% (15% among films), against a bar of 10% and 69% for predicting no change", "least_change_taken_as_resolved": "17%"}}, "failed": {"refractive index": "an error in a change of 76%, against a bar of 3.5% and 18% for predicting no change"}}, "atoms_in_the_cell": {"N": 40, "Si": 58}, "density_g_per_cm3": 2.619, "youngs_modulus_gpa": 197.233, "mean_coordination": 3.551, "mean_bond_length_angstrom": 1.95, "formation_energy_ev_per_atom": -0.667, "pressure_gpa": -3.421, "bulk_modulus_gpa": 124.178, "shear_modulus_gpa": 79.833, "failures": [], "structure_from_the_learned_potential": {"cubic_cell_side_angstrom": 11.155, "positions_angstrom": {"N": [[7.421, 1.204, 0.04], [7.82, 3.782, 2.335], [5.861, 2.423, 6.517], [9.099, 3.514, 10.1], [10.414, 0.077, 6.876], [9.694, 9.112, 10.228], [8.783, 10.446, 1.653], [5.285, 6.584, 10.409], [0.818, 8.752, 5.988], [3.203, 6.895, 1.0], [10.3, 4.718, 7.706], [3.245, 6.147, 3.895], [0.389, 10.873, 0.423], [4.531, 9.171, 0.189], [7.426, 7.773, 9.193], [7.113, 1.232, 3.077], [4.964, 4.995, 6.127], [5.322, 5.34, 2.136], [0.971, 7.753, 10.824], [4.933, 8.095, 2.771], [7.498, 4.352, 7.566], [6.051, 10.527, 2.039], [3.258, 2.788, 5.246], [0.796, 7.043, 8.084], [7.941, 10.585, 8.438], [3.203, 7.254, 6.529], [5.545, 3.28, 3.891], [1.012, 5.724, 5.587], [8.156, 3.013, 5.011], [7.718, 5.684, 0.301], [9.955, 7.947, 1.484], [7.057, 8.338, 0.743], [10.216, 4.607, 1.395], [0.703, 9.739, 8.781], [10.124, 6.165, 10.169], [8.669, 2.188, 7.638], [9.746, 1.828, 1.228], [3.135, 7.896, 9.295], [9.519, 8.681, 7.481], [9.935, 0.773, 9.646]], "Si": [[5.425, 1.526, 7.967], [10.53, 5.059, 5.94], [2.14, 1.055, 2.742], [0.23, 0.044, 3.663], [9.213, 0.623, 8.063], [2.12, 4.721, 9.803], [4.853, 3.379, 5.467], [3.114, 1.372, 8.157], [8.599, 9.011, 8.913], [6.921, 7.076, 10.719], [7.157, 2.835, 3.603], [4.126, 10.715, 10.658], [10.419, 7.731, 10.992], [0.092, 5.653, 8.849], [2.433, 1.395, 5.916], [1.208, 9.19, 4.285], [2.616, 3.17, 3.626], [9.911, 3.077, 4.716], [7.091, 5.355, 1.942], [10.872, 7.572, 2.993], [5.916, 0.029, 3.657], [4.144, 6.602, 2.423], [8.377, 8.289, 6.221], [4.622, 3.753, 2.447], [4.591, 3.113, 0.078], [9.448, 6.838, 4.791], [4.218, 6.419, 5.366], [9.527, 3.275, 2.249], [9.277, 4.983, 11.095], [3.998, 7.658, 10.782], [3.322, 10.908, 4.289], [1.994, 0.532, 0.451], [1.718, 6.284, 0.413], [4.687, 5.02, 9.723], [4.069, 10.396, 8.341], [6.502, 7.455, 7.709], [1.46, 7.169, 6.495], [8.948, 3.779, 8.375], [6.713, 9.809, 5.404], [5.626, 9.009, 1.477], [7.508, 2.908, 6.575], [1.719, 5.242, 4.025], [10.992, 9.583, 7.206], [5.967, 5.193, 7.609], [6.403, 10.621, 7.594], [2.493, 2.438, 10.272], [1.435, 8.19, 9.242], [10.82, 10.465, 10.069], [0.386, 5.547, 2.122], [7.678, 7.09, 3.421], [7.418, 0.37, 1.603], [10.295, 0.178, 1.649], [4.067, 8.123, 7.777], [5.737, 7.913, 4.367], [5.841, 1.362, 10.419], [11.125, 1.185, 5.649], [8.431, 8.716, 1.786], [9.036, 1.846, 10.767]]}}, "structure_relaxed_by_dft": {"cubic_cell_side_angstrom": 11.155, "positions_angstrom": {"N": [[7.419, 1.196, 0.025], [7.809, 3.785, 2.339], [5.862, 2.503, 6.531], [9.102, 3.517, 10.094], [10.418, 0.082, 6.875], [9.695, 9.115, 10.234], [8.77, 10.449, 1.656], [5.288, 6.571, 10.395], [0.832, 8.764, 5.99], [3.204, 6.869, 1.001], [10.305, 4.732, 7.676], [3.238, 6.136, 3.897], [0.375, 10.877, 0.438], [4.509, 9.142, 0.207], [7.429, 7.782, 9.193], [7.079, 1.224, 3.069], [4.97, 5.022, 6.114], [5.328, 5.335, 2.141], [0.966, 7.738, 10.83], [4.94, 8.079, 2.779], [7.521, 4.379, 7.549], [6.052, 10.507, 2.043], [3.252, 2.784, 5.27], [0.798, 7.046, 8.076], [7.94, 10.589, 8.416], [3.197, 7.249, 6.528], [5.514, 3.27, 3.881], [1.012, 5.723, 5.572], [8.146, 2.99, 4.998], [7.724, 5.692, 0.301], [9.957, 7.96, 1.502], [7.053, 8.333, 0.743], [10.207, 4.62, 1.401], [0.699, 9.736, 8.792], [10.135, 6.164, 10.161], [8.666, 2.194, 7.635], [9.727, 1.833, 1.237], [3.119, 7.839, 9.306], [9.525, 8.691, 7.481], [9.93, 0.772, 9.642]], "Si": [[5.44, 1.537, 7.932], [10.52, 5.082, 5.913], [2.171, 1.026, 2.766], [0.237, 0.09, 3.658], [9.205, 0.627, 8.055], [2.121, 4.716, 9.8], [4.838, 3.402, 5.474], [3.147, 1.351, 8.188], [8.597, 9.024, 8.915], [6.922, 7.077, 10.705], [7.129, 2.826, 3.599], [4.106, 10.676, 10.654], [10.417, 7.731, 10.999], [0.112, 5.642, 8.836], [2.457, 1.384, 5.967], [1.226, 9.238, 4.298], [2.62, 3.141, 3.653], [9.902, 3.077, 4.716], [7.092, 5.356, 1.935], [10.93, 7.596, 2.973], [5.944, 11.143, 3.667], [4.134, 6.594, 2.428], [8.381, 8.304, 6.219], [4.604, 3.751, 2.434], [4.591, 3.11, 0.076], [9.48, 6.89, 4.766], [4.212, 6.431, 5.361], [9.516, 3.282, 2.243], [9.277, 4.991, 11.081], [3.991, 7.631, 10.782], [3.333, 10.868, 4.346], [1.988, 0.526, 0.47], [1.716, 6.272, 0.404], [4.686, 5.003, 9.719], [4.114, 10.371, 8.358], [6.467, 7.472, 7.727], [1.458, 7.166, 6.486], [8.958, 3.788, 8.36], [6.707, 9.797, 5.426], [5.618, 8.992, 1.478], [7.513, 2.931, 6.569], [1.727, 5.21, 4.019], [10.999, 9.587, 7.207], [5.98, 5.209, 7.592], [6.378, 10.66, 7.589], [2.484, 2.421, 10.285], [1.429, 8.189, 9.251], [10.821, 10.47, 10.074], [0.39, 5.551, 2.106], [7.691, 7.086, 3.408], [7.4, 0.369, 1.584], [10.281, 0.187, 1.66], [4.04, 8.121, 7.801], [5.754, 7.898, 4.366], [5.834, 1.356, 10.391], [11.147, 1.194, 5.667], [8.422, 8.726, 1.783], [9.033, 1.844, 10.759]]}}, "run_times": ["melt and quenches on learned NEPs in LAMMPS, and an anneal on PET-MAD-S 1.6, 6 runs (98 to 102 atoms): 3,146 to 6,261 s each on 4 vCPUs (AMD EPYC).", "r²SCAN+rVV10 relaxation in VASP, 6 runs (98 to 102 atoms): 332 to 848 s each on 16 vCPUs (AMD EPYC, Intel Xeon).", "r²SCAN response to a field in VASP, 4 runs (98 to 102 atoms): 630 to 1,485 s each on 16 vCPUs (AMD EPYC, Intel Xeon).", "r²SCAN response to a field in VASP (again, by damped steps, as the Born charges had missed their sum rule), 2 runs (98 to 102 atoms): 2,860 to 3,734 s each on 16 vCPUs (Intel Xeon).", "r²SCAN+rVV10 force constants in VASP, 4 runs (98 to 102 atoms): 380 to 558 s each on 16 vCPUs (AMD EPYC).", "r²SCAN+rVV10 elastic constants in VASP, 6 runs (98 to 102 atoms): 565 to 769 s each on 16 vCPUs (AMD EPYC, Intel Xeon).", "HSE06 levels in VASP, 4 runs (98 to 102 atoms): 102 to 154 s each on 16 vCPUs (Intel Xeon).", "r²SCAN optical spectrum in VASP, 4 runs (98 to 102 atoms): 327 to 394 s each on 16 vCPUs (AMD EPYC, Intel Xeon)."]}